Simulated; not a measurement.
{"formula": "CdMn3Cl8", "space_group": "R-3m", "property": "refractive index and optical absorption", "method": {"name": "r²SCAN+U+rVV10 by independent particles, moved to HSE06's gap, without excitons, local fields, phonons or spin–orbit coupling", "program": "dft", "known_error": "We have no test on magnets, and in our tests on 54 other crystals with direct gaps over 1.2 eV, it missed the refractive index measured below the gap by 3% on average."}, "notes": ["In a magnet one shift for all transitions is crude, and those within an ion's own shell, which colour many such crystals, are missing. Local fields would lower the index and the absorption most for light polarised perpendicular to its layers. In our tests on four layered semiconductors, that index less the one within the layers was 0.2 to 0.6 too high, so a large birefringence may be half the real one, and a small one many times too small or of the wrong sign.", "The onsets share the error of HSE06's gap. We have no test on such salts of divalent manganese, and in our tests on ten ionic halides without moments, to which it gave 4 to 6 eV, HSE06 was 1.1 to 2.6 eV narrower than the measured band gap.", "The remaining notes are on the crystal's structure and ground state.", "In our tests on five chlorides and bromides, the gap in r²SCAN with a U was up to 1.5 eV too narrow.", "r²SCAN+U+rVV10 can choose the wrong magnetic order, or give one to a crystal that really has none."], "structure": {"cell": {"a": 7.459, "c": 17.439}, "sites": [["Cd", "3a", 0, 0, 0], ["Mn", "9e", 0.5, 0, 0], ["Cl", "6c", 0, 0, 0.2538], ["Cl", "18h", 0.1621, 0.8379, 0.5861]], "relaxed_in": "r²SCAN+U+rVV10 (U = 1.7 eV on Mn)", "starting_structure": "a calculated one from the Alexandria database"}, "values": {"refractive_index_at_long_wavelengths": 1.82, "electronic_permittivity": 3.32, "refractive_index_at_589_nm": 1.85, "refractive_index_at_589_nm_by_polarisation": {"across c": 1.87, "along c": 1.82}, "birefringence_at_long_wavelengths": 0.047, "birefringence_at_589_nm": 0.051, "abbe_number": 40, "onset_of_direct_absorption_at_1_per_μm_eV": 5.56, "onset_above_band_gap_eV": 1.01, "onset_of_direct_absorption_at_10_per_μm_eV": 6.35, "direct_absorption_at_589_nm_per_μm": 0, "efficiency_of_an_ideal_solar_cell_0.5_μm_thick_by_direct_absorption_percent": 0.0}, "ground_state": {"method": "r²SCAN+U+rVV10", "program": "dft", "energy_above_hull_meV_per_atom": 3, "magnetic_order": "antiferromagnetic"}, "notes_on_the_results": {"notes": ["Every transition is moved up by 0.80 eV, which makes the least direct gap 4.55 eV, as in HSE06. That is also its band gap.", "The transition across r²SCAN+U+rVV10's least direct gap is forbidden or nearly so: its Kane energy 2|p|²/m is under 0.01 eV. The first transition at that point whose mean Kane energy is 1 eV or more lies 1.35 eV higher.", "Direct absorption that is under 1 per μm, but can still matter in a thick piece, begins at the least direct gap of 4.55 eV.", "Some polarisation reaches 1 per μm at 5.44 eV, and at 5.83 eV all of them do, a spread of 0.39 eV. By axis, it is first reached at 5.83 eV across c and 5.44 eV along c.", "Up to 12 eV, the mean ε₂, smoothed by 0.1 eV, has peaks of 4.5 at 8.8 eV and 4.8 at 10.7 eV.", "The remaining notes are on the crystal's structure and ground state.", "The crystal's relaxation began in space group C2/m with 12 atoms in the primitive cell, and ended within 0.03 Å of the higher symmetry of space group R-3m."]}, "run_times": {"this_property": ["HSE06 single point with band energies (24 atoms, 15 k-points, bands at 5 k-points, spin-polarised): 79 s on 16 vCPUs (AMD EPYC).", "r²SCAN+U+rVV10 single point with independent-particle optics (24 atoms, 72 k-points, 255 bands, k·p interpolation between the k-points, spin-polarised): 2.1 min on 16 vCPUs (Intel Xeon).", "r²SCAN+U+rVV10 single point with independent-particle optics (24 atoms, 72 k-points, 1 k-point for the optics, 83 empty bands, spin-polarised): 62 s on 16 vCPUs (Intel Xeon).", "Together these used 71 vCPU-minutes."]}}